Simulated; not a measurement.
{"formula": "Mg4Ru5P2", "space_group": "Pbam", "property": "Bader charges", "method": {"name": "r²SCAN, with Bader's analysis of the density", "program": "our DFT code", "known_error": "In our tests on over 100 crystals, our DFT code's and VASP's mean charges of an element differed by 0.01 e in the median, and by about 0.3 e at most, in perchlorates, where our DFT code's match a calculation with all the electrons."}, "notes": ["Sites are numbered by element in the order of the structure's list, and are given only where an element's atoms differ by 0.05 e or more.", "A Bader charge is not an oxidation state: in a salt it's usually smaller, and in an alloy it also counts how the atoms share the space.", "Our own script averages the atoms' charges, and gives any maximum of the density on a bond between two like atoms of a non-metal or metalloid to those atoms.", "Electrons between the atoms, as in an electride, count as an atom's unless the density has a maximum there."], "values": {"mean_charges_e": {"Mg": 1.56, "Ru": -1.11, "P": -0.35}, "charges_of_unlike_sites_e": {"Ru1": -0.57, "Ru2": -1.26, "Ru3": -1.23}, "mean_basin_volumes_Å3": {"Mg": 5.8, "Ru": 22.9, "P": 13.1}}, "structure": {"cell": {"a": 8.893, "b": 11.937, "c": 3.086}, "sites": [["Mg", "4g", 0.0148, 0.3696, 0], ["Mg", "4g", 0.1446, 0.1538, 0], ["Ru", "2b", 0, 0, 0.5], ["Ru", "4h", 0.1584, 0.7828, 0.5], ["Ru", "4h", 0.1804, 0.513, 0.5], ["P", "4g", 0.1763, 0.9211, 0]], "relaxed_in": "r²SCAN", "starting_structure": "a calculated one from the Alexandria database"}, "ground_state": {"method": "r²SCAN", "program": "our DFT code", "energy_above_hull_meV_per_atom": 31, "magnetic_order": "none"}, "run_times": {"this_property": ["Our DFT code, r²SCAN single point with Bader charges (22 atoms, 264 k-points): 26 s on 16 vCPUs (AMD EPYC)."]}}